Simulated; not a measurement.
{"formula": "ScRhF6", "space_group": "R-3", "property": "Seebeck coefficient against doping and temperature", "of": {"carriers": "holes"}, "method": {"name": "Boltzmann equation at a constant relaxation time, on HSE06's bands with spin–orbit coupling, as our own script fitted them to its levels and r²SCAN's", "program": "The DFT code and BoltzTraP2 26.3.1", "known_error": "In our only tests with gaps over 1 eV in r²SCAN, on three oxides and TiCoSb, whose gaps reach 2.2 eV, it fell short of all 14 measured coefficients, typically by a third."}, "notes": ["BoltzTraP2 interpolated the bands from 294 k-points that symmetry leaves distinct, and misses further points near the edges by about 1 meV.", "Each mass is that of one parabolic band with as many holes and the same conductivity or Seebeck coefficient.", "The values without an axis are for grains of all orientations side by side.", "While one sign of carrier conducts, the coefficient depends on how the relaxation time changes with energy, and not on its length. The second set of values has scattering in proportion to the density of states, which in doped crystals missed measurements by more, nearly always falling short, and sometimes had the wrong sign.", "Doping only moves the Fermi level in the static crystal's bands, which is crude at 10²¹ per cm³. Phonon drag and polarons are left out, and whether the crystal can be so doped or so heated isn't calculated.", "The remaining notes are on the crystal's structure and ground state.", "In our tests on compounds of Rh, Ir, Pd, Pt or Au with oxygen or a halogen, the gap in r²SCAN was typically 30 to 50% narrower than HSE06's, which may itself be too wide."], "caution": "Some of these results are doubtful; see the notes after them.", "values": {"net_doping_per_cm3": [1e+18, 1e+19, 1e+20, 1e+21], "seebeck_coefficient_microvolt_per_K": {"300 K": [830, 631, 434, 242], "600 K": [875, 677, 478, 279], "900 K": [902, 703, 505, 306]}, "seebeck_coefficient_with_scattering_by_density_of_states_microvolt_per_K": {"300 K": [770, 572, 376, 202], "600 K": [892, 693, 495, 301], "900 K": [916, 717, 519, 320]}, "seebeck_coefficient_by_axis_microvolt_per_K": {"a": {"300 K": [845, 646, 449, 258], "600 K": [888, 690, 492, 292], "900 K": [915, 717, 518, 319]}, "c": {"300 K": [822, 624, 426, 233], "600 K": [867, 669, 470, 271], "900 K": [893, 694, 496, 296]}}, "conductivity_over_relaxation_time_1e18_per_ohm_m_s": {"300 K": [0.0013, 0.013, 0.13, 1.2], "600 K": [0.00083, 0.0083, 0.083, 0.8], "900 K": [0.00066, 0.0066, 0.066, 0.64]}, "conductivity_over_relaxation_time_by_axis_1e18_per_ohm_m_s": {"a": {"300 K": [0.00067, 0.0067, 0.066, 0.62], "600 K": [0.00048, 0.0048, 0.048, 0.47], "900 K": [0.0004, 0.004, 0.04, 0.4]}, "c": {"300 K": [0.0026, 0.026, 0.26, 2.3], "600 K": [0.0015, 0.015, 0.15, 1.5], "900 K": [0.0012, 0.012, 0.12, 1.1]}}, "fermi_level_below_the_valence_band_top_eV": {"300 K": [-0.19, -0.13, -0.07, -0.01], "600 K": [-0.44, -0.32, -0.2, -0.08], "900 K": [-0.69, -0.52, -0.34, -0.15]}, "conductivity_mass_in_electron_masses": {"300 K": [22, 22, 22, 24], "600 K": [34, 34, 34, 35], "900 K": [43, 43, 43, 44]}, "seebeck_mass_in_electron_masses": {"300 K": [14, 14, 14, 14], "600 K": [9.6, 9.6, 9.6, 9.3], "900 K": [7.9, 7.9, 7.8, 7.7]}, "highest_power_factor_over_relaxation_time_1e10_W_per_m_K2_s": {"300 K": 7.0, "600 K": 6.2, "900 K": 6.0}, "doping_at_that_power_factor_per_cm3": {"300 K": 1e+21, "600 K": 1e+21, "900 K": 1e+21}, "seebeck_coefficient_at_that_power_factor_microvolt_per_K": {"300 K": 242, "600 K": 279, "900 K": 306}, "gap_of_these_bands_eV": 4.2}, "structure": {"cell": {"a": 5.125, "c": 13.944}, "sites": [["Sc", "3a", 0, 0, 0], ["Rh", "3b", 0, 0, 0.5], ["F", "18f", 0.0053, 0.3717, 0.2494]], "relaxed_in": "r²SCAN", "starting_structure": "a calculated one, made by putting other elements into a structure from the Materials Project or the Crystallography Open Database and relaxing it with the learned potential PET-OMat"}, "ground_state": {"method": "r²SCAN", "program": "dft", "energy_above_hull_meV_per_atom": 22, "magnetic_order": "none"}, "notes_on_the_results": {"notes": ["The holes are so heavy that they may hop rather than move in bands, which the calculation assumes.", "The bands are r²SCAN's, corrected by a fit to HSE06's own levels at 50 k-points. Near the edges the fit misses a point that is left out of it by about 1 meV, on average.", "The bands have a gap of 4.20 eV, against a gap of 2.31 eV in r²SCAN with spin–orbit coupling.", "Within 0.3 eV of their top, the valence bands have maxima at the zone-boundary point k = (0, 0, 1.5) (one valley) and at the zone-boundary point k = (0, 0, 1.5) (one valley, 0.24 eV lower). Here k is in the reciprocal axes of the conventional cell. Valleys with a barrier of under 15 meV between them count as one.", "The highest power factor is sought among the dopings of 10¹⁷ to 10²¹ per cm³ that give the coefficient the carriers' own sign, and leave the Fermi level within 0.5 eV of the gap. At 300, 600 and 900 K it is still rising at one of those limits."]}, "run_times": {"this_property": ["r²SCAN+SOC single point with band energies, 3 runs (8 atoms, 98 k-points): from 8 s to 13 s (both of those: bands at 125 k-points) on 16 vCPUs, summing to 31 s.", "r²SCAN+SOC single point with band energies, 2 runs (8 atoms, 98 k-points, bands at 14 k-points): 14 to 19 s each on 4 vCPUs (Intel Xeon).", "Gaussian-process model of a hybrid's correction to the bands, 3 runs: 1 s each on 4 vCPUs (AMD EPYC), summing to 3 s.", "HSE06+SOC single point with band energies, 2 runs (8 atoms, 4×4×4 k-mesh, light settings): 78 s (bands at 20 k-points) and 89 s (bands at 16 k-points) on 16 vCPUs (Intel Xeon).", "BoltzTraP2, band interpolation and Boltzmann transport (8 atoms, 5 bands, 294 irreducible k-points): 4 s on 4 vCPUs (AMD EPYC).", "BoltzTraP2, band interpolation and search for valleys (8 atoms, 5 bands, 294 irreducible k-points): 3 s on 4 vCPUs (AMD EPYC).", "Together these used 56 vCPU-minutes."]}}